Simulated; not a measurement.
{"formula": "Be2Ge2AsP3", "space_group": "C2", "property": "self-trapping of a carrier as a small polaron", "of": {"carrier": "electron"}, "method": {"name": "r²SCAN supercell at one k-point, searched from several distortions in PBEsol, with the carrier's self-interaction avoided by taking its energy from an orbital of the distorted, neutral cell and its forces from a run with a twentieth of it", "program": "VASP 6.6.1, with our DFT code for the permittivities", "known_error": "In 34 cases in oxides and halides, of which only three were free holes, it agreed with measurement on whether a carrier traps itself."}, "notes": ["A starting distortion around a single atom was calculated for Ge, and for no other element.", "Only a few of the crystal's bonds and sites were distorted, so a trap elsewhere isn't ruled out."], "structure": {"cell": {"a": 11.739, "b": 5.235, "c": 5.241, "beta": 116.47}, "sites": [["Be", "4c", 0.1283, 0, 0.87], ["Ge", "4c", 0.1265, 0.513, 0.3815], ["As", "2a", 0, 0.2265, 0], ["P", "2b", 0, 0.7838, 0.5], ["P", "4c", 0.2499, 0.2571, 0.7739]], "relaxed_in": "r²SCAN", "starting_structure": "a calculated one from the Open Quantum Materials Database"}, "values": {"trapping_energy_eV": 0.0}, "ground_state": {"method": "r²SCAN", "program": "our DFT code", "energy_above_hull_meV_per_atom": 4, "magnetic_order": "none"}, "notes_on_the_results": {"notes": ["The supercell has 48 atoms, and its images lie 9.8 Å apart. In that cell, at one mean-value k-point, away from Γ, VASP relaxed two starting distortions with PBEsol, in which none bound the electron, and then the likeliest of them with r²SCAN. In r²SCAN, at that k-point, the undistorted cell's lowest empty orbital is 40% on Ge, 33% on P, 14% on As and 13% on Be, counting only what lies within spheres about the atoms, which would miss much of it if it is s-like.", "No self-trapped electron was found. From the likeliest starting structure it spread too far to count as localised in both functionals, even when the forces that it exerts on the atoms were artificially increased. So the trapping energy is given as 0. A large polaron, wider than the cell, isn't ruled out.", "The remaining notes are on the crystal's structure and ground state.", "At its size, the gap in r²SCAN is typically 20 to 40% too narrow, by our tests, and can be under half the real one."]}, "run_times": {"this_property": ["Our DFT code, r²SCAN single point, 2 runs (8 atoms): 6 s (72 k-points) and 11 s (245 k-points) on 4 vCPUs (AMD EPYC).", "Our DFT code, r²SCAN DFPT Γ-point phonons, permittivity and Born charges with their ground state (8 atoms, 147 k-points, 9×9×9 k-mesh for the density and further k-points of its own for the field's response): 51 s on 16 vCPUs (AMD EPYC)."]}}